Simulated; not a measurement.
{"material": "amorphous Si₀.₉Pr₀.₁O₁.₉₅ on GaN", "family": "amorphous insulators on GaN and silicon carbide", "design": {"channel": "GaN", "host": "Si", "guest": "Pr", "share": 0.1, "nitrogen": 0}, "what": "one cell of amorphous Si₀.₉Pr₀.₁O₁.₉₅", "formula": "Pr4O76Si35", "method": "Quenched from the melt with the learned potential PET-MAD, which also gave the vibrations, and relaxed with its cell in r²SCAN (our DFT code). The gap with vibrations is from one snapshot, so its difference from the gap at rest is noisy. A gap is at Γ. It passes over one filled level for every 20 anions, and up to as many empty ones that are spread over fewer than ten atoms. The optical permittivity is from r²SCAN in VASP.", "check_against_measurements": {"summary": "Barriers for holes were compared with 18 photoemission values from three groups, mostly of simple oxides on GaN. A change of insulator within one group's values was 0.63 eV off, against 1.03 eV for predicting no change, but among the metal oxides alone it was hardly better than predicting no change. Barriers for electrons failed the same check (1.6 eV off, no better than no change), and oxynitrides, the interface's own dipole and the other properties are unchecked.", "properties": {"barrier for holes": {"bar": "missed, with an error in a change of 0.63 eV, where 0.5 was allowed and predicting no change gives 1.03", "least_change_taken_as_resolved": "0.65 eV"}}, "failed": {"barrier for electrons": "an error in a change of 1.63 eV, against a bar of 0.50 and 1.60 for predicting no change"}}, "known_limit": "Against 12 measured cases on GaN and SiC, ten of this method's conduction edges were within about 0.8 eV, as often high as low. MgO's was about 3 eV too low, and that of an oxide of Al and Ti 1.5 eV too high. So a change in the barrier for electrons between insulators was no better than predicting none. Where our DFT code holds a lanthanide's 4f shell in the core, it uses pslibrary's PAW files with an added f projector. That projector was set by agreement with VASP, so a repeat in VASP isn't wholly independent.", "caveats": ["The learned potential treated Pr as La. DFT has Pr with its 4f shell in the core, so the edges leave out any 4f levels.", "By our own rule, a cell is partly crystallised if its cations' strongest Bragg peak is over half a perfect crystal's. Glassy ones have 0.15 to 0.4 of it, and some lie between.", "The hybrid's gaps of these glasses can miss those of real films by about 2 eV either way. Silica's is 9.9 eV against a measured 8.9 (Afanas'ev and Stesmans, 2000), and MgO's barriers on GaN are 2.3 eV for holes and 0.1 for electrons, against a measured 1.2 and 2.8 (Supardan and colleagues, 2019)."], "quench_ps": 13.8, "partly_crystallised": false, "density_g_cm3": 2.401, "optical_permittivity_zz": 2.189, "gap_ev": {"r2scan": 4.822, "hse06": 5.862, "dielectric_dependent_pbe0": 8.672, "dielectric_dependent_pbe0_with_vibrations": 8.672}, "cations": {"Pr": {"anions_around": 5.5, "median_bond_angstrom": 2.388}, "Si": {"anions_around": 4.0, "median_bond_angstrom": 1.623}}, "largest_force_left_ev_angstrom": 0.031, "structure_from_learned_potential": {"lattice_angstrom": [[12.481, 0.0, 0.0], [0.0, 12.481, 0.0], [0.0, 0.0, 12.481]], "sites_fractional": [["O", 0.7985, 0.2777, 0.1378], ["O", 0.2588, 0.2107, 0.7646], ["O", 0.7626, 0.5589, 0.6877], ["O", 0.4446, 0.4543, 0.036], ["Si", 0.4703, 0.3886, 0.3664], ["O", 0.3708, 0.387, 0.7894], ["O", 0.5676, 0.0855, 0.9234], ["Si", 0.8187, 0.7737, 0.2713], ["Si", 0.9952, 0.27, 0.6742], ["Si", 0.3035, 0.2771, 0.5071], ["O", 0.9163, 0.8446, 0.717], ["Si", 0.7375, 0.636, 0.9673], ["Si", 0.396, 0.8499, 0.8263], ["O", 0.477, 0.061, 0.1145], ["Si", 0.6996, 0.0743, 0.6647], ["O", 0.0039, 0.6314, 0.168], ["Si", 0.7537, 0.5181, 0.5649], ["Si", 0.6424, 0.8138, 0.1124], ["Si", 0.7785, 0.2696, 0.5745], ["Si", 0.9801, 0.6005, 0.4984], ["O", 0.9477, 0.8072, 0.261], ["O", 0.7798, 0.3562, 0.3306], ["O", 0.0813, 0.1721, 0.653], ["O", 0.6014, 0.6804, 0.7307], ["Si", 0.9987, 0.8204, 0.6192], ["Si", 0.1469, 0.4453, 0.6058], ["O", 0.4681, 0.5051, 0.4209], ["O", 0.7791, 0.8241, 0.3807], ["O", 0.8084, 0.6463, 0.2427], ["O", 0.0891, 0.1307, 0.8592], ["O", 0.44, 0.6305, 0.1896], ["Pr", 0.1612, 0.0174, 0.4918], ["O", 0.998, 0.6385, 0.3771], ["O", 0.3688, 0.3183, 0.4038], ["O", 0.2311, 0.5042, 0.6818], ["O", 0.0928, 0.1073, 0.1964], ["Si", 0.4777, 0.6806, 0.6907], ["Si", 0.3686, 0.1335, 0.1291], ["O", 0.4749, 0.6566, 0.5644], ["O", 0.4178, 0.981, 0.8172], ["O", 0.3856, 0.2794, 0.6085], ["O", 0.8901, 0.064, 0.2512], ["O", 0.7601, 0.8378, 0.1704], ["O", 0.6572, 0.5714, 0.4978], ["Si", 0.8647, 0.3385, 0.2323], ["O", 0.0648, 0.9063, 0.8478], ["O", 0.1239, 0.8264, 0.6615], ["O", 0.8742, 0.8913, 0.9339], ["O", 0.0264, 0.0968, 0.399], ["O", 0.6321, 0.9226, 0.0398], ["O", 0.2664, 0.0733, 0.0674], ["Si", 0.1642, 0.8928, 0.7671], ["Si", 0.6789, 0.2291, 0.1448], ["O", 0.7391, 0.2053, 0.4664], ["O", 0.5914, 0.3027, 0.09], ["O", 0.1929, 0.0117, 0.7112], ["O", 0.8321, 0.5873, 0.0414], ["O", 0.4637, 0.1912, 0.7804], ["O", 0.908, 0.0409, 0.7895], ["O", 0.7249, 0.1989, 0.6726], ["Pr", 0.8537, 0.9817, 0.4278], ["Si", 0.4719, 0.3596, 0.1112], ["O", 0.8679, 0.536, 0.5068], ["Pr", 0.3767, 0.6331, 0.015], ["O", 0.9717, 0.7035, 0.5755], ["O", 0.2043, 0.3587, 0.5288], ["O", 0.5494, 0.8116, 0.1983], ["O", 0.995, 0.9119, 0.5265], ["O", 0.2589, 0.1568, 0.4924], ["O", 0.4128, 0.589, 0.7535], ["O", 0.0564, 0.3821, 0.6769], ["O", 0.6545, 0.199, 0.2702], ["O", 0.1536, 0.7427, 0.2856], ["Si", 0.4666, 0.7288, 0.2627], ["Si", 0.9952, 0.1363, 0.2787], ["Si", 0.1602, 0.1323, 0.752], ["Si", 0.2499, 0.8045, 0.2181], ["O", 0.9066, 0.2628, 0.5796], ["O", 0.3903, 0.2549, 0.0986], ["Si", 0.5042, 0.0742, 0.8124], ["Si", 0.5356, 0.6079, 0.4621], ["O", 0.4319, 0.8003, 0.7099], ["Si", 0.9352, 0.9148, 0.8255], ["O", 0.5799, 0.3333, 0.4138], ["Si", 0.5807, 0.0413, 0.0422], ["O", 0.7789, 0.6981, 0.8575], ["O", 0.6569, 0.7075, 0.0408], ["O", 0.9121, 0.139, 0.9779], ["Si", 0.033, 0.7054, 0.2718], ["Si", 0.6845, 0.2764, 0.3695], ["O", 0.7342, 0.3887, 0.5747], ["Si", 0.3146, 0.5068, 0.7844], ["O", 0.2019, 0.9306, 0.231], ["O", 0.6837, 0.1098, 0.0891], ["O", 0.9345, 0.2488, 0.7872], ["O", 0.5977, 0.0359, 0.7266], ["O", 0.9646, 0.2633, 0.2682], ["O", 0.2618, 0.7613, 0.1014], ["O", 0.5352, 0.6983, 0.3706], ["Si", 0.701, 0.6201, 0.7834], ["O", 0.081, 0.5284, 0.5321], ["O", 0.2644, 0.8436, 0.8259], ["O", 0.264, 0.5457, 0.8923], ["Si", 0.2095, 0.0507, 0.1849], ["Si", 0.3708, 0.2711, 0.7368], ["Pr", 0.8533, 0.0001, 0.0744], ["O", 0.4762, 0.3878, 0.2392], ["O", 0.9005, 0.4547, 0.1927], ["O", 0.4467, 0.7885, 0.9232], ["Si", 0.9576, 0.1422, 0.8603], ["O", 0.3588, 0.8006, 0.2927], ["O", 0.3093, 0.1142, 0.2469], ["O", 0.7574, 0.9994, 0.5866], ["O", 0.6699, 0.5492, 0.8927], ["Si", 0.8852, 0.5783, 0.1594]]}, "structure_after_r2scan": {"lattice_angstrom": [[12.093, 0.258, -0.12], [0.258, 12.365, 0.069], [-0.12, 0.069, 12.785]], "sites_fractional": [["O", 0.7867, 0.279, 0.1453], ["O", 0.2753, 0.1978, 0.7681], ["O", 0.7657, 0.552, 0.6892], ["O", 0.4055, 0.4422, 0.0464], ["Si", 0.4622, 0.3983, 0.3726], ["O", 0.3969, 0.3682, 0.7862], ["O", 0.5269, 0.1027, 0.9369], ["Si", 0.8201, 0.7915, 0.2602], ["Si", 0.9976, 0.2793, 0.6662], ["Si", 0.2986, 0.2754, 0.5016], ["O", 0.9084, 0.8488, 0.7266], ["Si", 0.7488, 0.6413, 0.9607], ["Si", 0.4057, 0.8389, 0.827], ["O", 0.4679, 0.0658, 0.1315], ["Si", 0.7563, 0.069, 0.7076], ["O", 0.0084, 0.6216, 0.1819], ["Si", 0.7562, 0.5141, 0.5682], ["Si", 0.6481, 0.8248, 0.1], ["Si", 0.7778, 0.2625, 0.5771], ["Si", 0.9787, 0.6092, 0.5039], ["O", 0.9543, 0.8116, 0.2547], ["O", 0.7735, 0.3527, 0.3361], ["O", 0.0914, 0.1794, 0.6517], ["O", 0.6077, 0.6909, 0.7249], ["Si", 0.9928, 0.8229, 0.6307], ["Si", 0.1502, 0.4454, 0.5996], ["O", 0.4598, 0.5154, 0.4269], ["O", 0.7754, 0.8415, 0.3651], ["O", 0.8037, 0.6636, 0.2319], ["O", 0.0861, 0.1318, 0.8506], ["O", 0.4733, 0.6296, 0.1672], ["Pr", 0.1549, 0.0245, 0.5101], ["O", 0.9908, 0.6511, 0.3857], ["O", 0.3586, 0.3284, 0.4035], ["O", 0.2513, 0.4811, 0.6693], ["O", 0.0626, 0.0861, 0.1882], ["Si", 0.4836, 0.6754, 0.6767], ["Si", 0.3497, 0.1313, 0.1484], ["O", 0.4817, 0.6837, 0.5507], ["O", 0.4583, 0.958, 0.8036], ["O", 0.3805, 0.2792, 0.6034], ["O", 0.8655, 0.0722, 0.2621], ["O", 0.7681, 0.8586, 0.1551], ["O", 0.6587, 0.572, 0.4986], ["Si", 0.8556, 0.3399, 0.2371], ["O", 0.0593, 0.9199, 0.8496], ["O", 0.1205, 0.818, 0.6805], ["O", 0.8662, 0.908, 0.9375], ["O", 0.0219, 0.0896, 0.3972], ["O", 0.6138, 0.9306, 0.0292], ["O", 0.2512, 0.081, 0.072], ["Si", 0.1635, 0.894, 0.7749], ["Si", 0.6665, 0.2277, 0.1547], ["O", 0.7368, 0.1986, 0.4709], ["O", 0.5684, 0.2984, 0.1019], ["O", 0.1908, 0.0087, 0.7104], ["O", 0.8438, 0.5896, 0.0395], ["O", 0.4866, 0.1656, 0.7474], ["O", 0.8847, 0.053, 0.7826], ["O", 0.7417, 0.1977, 0.6805], ["Pr", 0.8381, 0.9907, 0.4407], ["Si", 0.4476, 0.3589, 0.1305], ["O", 0.874, 0.5329, 0.514], ["Pr", 0.3724, 0.6243, 0.0099], ["O", 0.9599, 0.7102, 0.5818], ["O", 0.1872, 0.3507, 0.5202], ["O", 0.5652, 0.8155, 0.1939], ["O", 0.9914, 0.9179, 0.5426], ["O", 0.2665, 0.1527, 0.4857], ["O", 0.4466, 0.5569, 0.7107], ["O", 0.0528, 0.3937, 0.6701], ["O", 0.646, 0.1976, 0.2774], ["O", 0.1616, 0.731, 0.2909], ["Si", 0.4834, 0.7257, 0.2444], ["Si", 0.9806, 0.1314, 0.2824], ["Si", 0.1671, 0.1325, 0.7524], ["Si", 0.2449, 0.7853, 0.2054], ["O", 0.9118, 0.2601, 0.5711], ["O", 0.3638, 0.2575, 0.1425], ["Si", 0.5314, 0.0624, 0.8165], ["Si", 0.5363, 0.616, 0.4565], ["O", 0.4079, 0.7772, 0.7143], ["Si", 0.9259, 0.9186, 0.8308], ["O", 0.5734, 0.3346, 0.4201], ["Si", 0.5642, 0.051, 0.0474], ["O", 0.7933, 0.6959, 0.8509], ["O", 0.6715, 0.7215, 0.0288], ["O", 0.9047, 0.1516, 0.9652], ["Si", 0.035, 0.7025, 0.2782], ["Si", 0.6792, 0.2729, 0.375], ["O", 0.7332, 0.3854, 0.5748], ["Si", 0.3449, 0.4925, 0.763], ["O", 0.1869, 0.9092, 0.1957], ["O", 0.6759, 0.1112, 0.0927], ["O", 0.9347, 0.261, 0.7762], ["O", 0.6612, 0.0369, 0.7872], ["O", 0.9635, 0.2625, 0.2687], ["O", 0.2427, 0.7269, 0.0975], ["O", 0.5429, 0.6953, 0.3575], ["Si", 0.708, 0.622, 0.7807], ["O", 0.093, 0.5459, 0.5358], ["O", 0.2705, 0.861, 0.8417], ["O", 0.2963, 0.5543, 0.8585], ["Si", 0.1899, 0.0359, 0.1771], ["Si", 0.3874, 0.2557, 0.7273], ["Pr", 0.8632, 0.0193, 0.0806], ["O", 0.4685, 0.4036, 0.2485], ["O", 0.8842, 0.4582, 0.1995], ["O", 0.4554, 0.7711, 0.9219], ["Si", 0.952, 0.1566, 0.8528], ["O", 0.3645, 0.7923, 0.2653], ["O", 0.2835, 0.0905, 0.2543], ["O", 0.7699, 0.0021, 0.6053], ["O", 0.6752, 0.5568, 0.8904], ["Si", 0.8833, 0.5827, 0.1616]]}, "run_times": ["r²SCAN and HSE06 on the channel's crystal in our DFT code (4 atoms): 11 s on 16 vCPUs (Intel Xeon).", "melt, quench and vibrations of the glass with PET-MAD, 6 runs (115 atoms): 2,128 to 2,393 s each on 4 vCPUs (AMD EPYC).", "r²SCAN relaxation of the glass in our DFT code, 6 runs (115 atoms): 228 to 1,319 s each on 16 vCPUs (Intel Xeon).", "levels of the glass in our DFT code, once with HSE06 and twice with dielectric-dependent PBE0, 6 runs (115 atoms): 410 to 557 s each on 16 vCPUs (Intel Xeon).", "melt and quench of the insulator on the channel with PET-MAD, 10 runs (295 atoms): 1,626 to 1,943 s each on 16 vCPUs (AMD EPYC, Intel Xeon).", "r²SCAN relaxation of the stack in our DFT code, 10 runs (385 atoms): 667 to 1,728 s each on 16 vCPUs (Intel Xeon)."]}